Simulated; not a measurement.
{"material": "ZrO2 with Sn on 37.5% of the cation sites, stress-free", "series": ["Fluorite oxides with 12 Sn on cation sites, in a cell of 32 formula units, stress-free: the host changes", "ZrO2 with 12 X on cation sites, in a cell of 32 formula units, stress-free: the element X changes", "ZrO2 with n Sn on cation sites, in a cell of 32 formula units, stress-free: the number n changes"], "method": "Plane-wave PAW DFT in our DFT code, with static nuclei, in a neutral periodic cell of 32 formula units, Zr20Sn12O64. Structures were searched with the learned potential PET-MAD, which also proposed the steps, and relaxed on r²SCAN+rVV10's forces at the k-point (¼, ¼, ¼). Values in r²SCAN, PBEsol and LDA are each relaxed again in that functional, on its own lattice, and HSE06's are single points on the r²SCAN+rVV10 structures. Energies, gaps and charges are taken on four k-points that include Γ, after a search for lower electronic states, which also tries spin in the main method, and in the others if the gap is narrow. A gap is between the last filled and the first empty level there, a defect's included. The smooth cutoff is centred at 570 eV, or 510 eV in HSE06. The cell's edges are free and its angles held, but for the monoclinic phase's own. The polar phase's long axis is a, its polar and spacer layers alternate along b, and its polar axis is c. Space groups are those of the pure oxides. Each phase was tested for a plateau by relaxing its atoms further, towards 0.001 eV/Å, and then its cell if they moved, and any fall of over 0.5 meV per formula unit was kept. The cations are in one fixed quasi-random arrangement. Coordinations are Hoppe's effective ones, with their weighted bond lengths. The search for the tetragonal phase leans against forms in which Hf and Zr lose their eighth bond, and of two searches for a sevenfold phase, one that keeps it whole is preferred to one that half collapses. Two cells' levels are lined up by the mean electrostatic potential at their O atoms. There is no vibrational, surface or interface energy.", "known_errors": ["The checks against measurements give mean differences, for r²SCAN+rVV10 unless another method is named. Our marks were set beforehand. A value's is in brackets, and changes between compositions or stresses have to be within 50% of their size, with 80% going the right way.", "The polar phase's lattice constants, against measured ones of HfO2 with Ce, Y or Zr and of ZrO2: 0.6% off on 16 values (mark 1%). This met our marks.", "The HSE06 gap, against a film of Hf0.5Zr0.5O2: 6% too high on 1 value (mark 10%). This met our marks.", "The tetragonal phase's energy over the monoclinic's at 0 K, against the heats of that change in hot HfO2 and ZrO2: 28% too high on 2 values (mark 30%); the change is 98% off. This missed our marks.", "Whether the dopants with which one lab found a high remanent polarisation (Y, La, Sr, Ba, Nd, Sm and Er) favour polar over monoclinic HfO2, at 6.25%, more than those with a low one (Al, Ga, In, Mg, Co and Ni): 42 of 42 pairs go the right way. This met our marks. The order within either group wasn't tested.", "Which way HfO2's phases move with more Y, Sr, Ba, Mg or Ce, against experiment: 5 of 6 go the right way. This met our marks. The wrong one is Mg's.", "Other dopants weren't checked, nor the effects of vacancies or strain.", "VASP's r²SCAN+rVV10 differs by 6% on 23 energies (of 36 meV per formula unit on average).", "In undoped crystals, on 33 energies (of 47 meV per formula unit on average), the differences from the RPA are 6% for r²SCAN+rVV10, 33% for r²SCAN, 13% for PBEsol, 35% for LDA and 50% for HSE06.", "A doped cell's stress-free phases are searched twice, the second time harder. So a lower form may remain.", "Another quasi-random arrangement of the dopants changed 84 energies between phases by 24% on average, and 28 meV per formula unit at most."], "doubts": ["Some of these results are doubtful; see the notes after them."], "energy_over_the_monoclinic_phase_meV_per_formula_unit": {"antipolar orthorhombic (Pbca)": {"r²SCAN+rVV10": 48.7, "r²SCAN": 77.9, "PBEsol": 51.1, "LDA": 27.3, "HSE06": 105.3, "methods_agree_on_the_sign": "yes"}, "tetragonal (P4₂/nmc)": {"r²SCAN+rVV10": 42.3, "r²SCAN": 55.0, "PBEsol": 45.6, "LDA": 26.4, "HSE06": 67.8, "methods_agree_on_the_sign": "yes"}, "non-polar orthorhombic (Pbcn)": {"r²SCAN+rVV10": 9.3, "r²SCAN": -2.7, "PBEsol": 20.8, "HSE06": -16.5, "methods_agree_on_the_sign": "no among these, but there is no value in LDA"}}, "lowest_of_these": {"r²SCAN+rVV10": "monoclinic", "r²SCAN": "Pbcn", "PBEsol": "monoclinic", "LDA": "monoclinic", "HSE06": "Pbcn"}, "r²SCAN+rVV10_over_the_polar_phase_in_two_other_quasi_random_arrangements_searched_once_meV_per_formula_unit": ["no polar phase was found", "no polar phase was found"], "phases": {"polar orthorhombic (Pca2₁)": {"search": "PET-MAD relaxed 27 starts, of which 0 kept this phase, and r²SCAN+rVV10 refined 2.", "not_found": "In r²SCAN+rVV10 it relaxed to a structure nearer to the Pbcn phase. It ended 0.07 Å rms from the pure Pbcn phase, with 0 atoms over 0.7 Å from its sites, and 3% of the way to the tetragonal phase. That end lies at +9.3 meV per formula unit from the monoclinic phase."}, "monoclinic (P2₁/c)": {"search": "PET-MAD relaxed 51 starts, of which 51 kept this phase, and r²SCAN+rVV10 refined 2.", "r²SCAN+rVV10": {"a_b_c_A": [5.471, 5.151, 5.047], "angles_deg": [90.0, 90.0, 95.4], "volume_per_cation_site_A3": 35.39, "by_element": {"Sn": {"coordination": 5.9, "bond_A": 2.071, "bader_charge_e": 2.6}, "Zr": {"coordination": 6.0, "bond_A": 2.113, "bader_charge_e": 2.69}, "O": {"coordination": 3.0, "bond_A": 2.101, "bader_charge_e": -1.33}}}, "r²SCAN": {"a_b_c_A": [5.502, 5.165, 5.05], "angles_deg": [90.0, 90.0, 95.2]}, "PBEsol": {"a_b_c_A": [5.45, 5.15, 5.068], "angles_deg": [90.0, 90.0, 96.2]}, "LDA": {"a_b_c_A": [5.385, 5.11, 5.042], "angles_deg": [90.0, 90.0, 96.6]}, "gap_eV": {"r²SCAN+rVV10": 3.86, "r²SCAN": 3.85, "PBEsol": 3.06, "LDA": 3.15, "HSE06": 4.91}}, "antipolar orthorhombic (Pbca)": {"search": "PET-MAD relaxed 51 starts, of which 51 kept this phase, and r²SCAN+rVV10 refined 2.", "r²SCAN+rVV10": {"a_b_c_A": [5.229, 5.018, 5.074], "volume_per_cation_site_A3": 33.28, "by_element": {"Sn": {"coordination": 6.8, "bond_A": 2.131, "bader_charge_e": 2.6}, "Zr": {"coordination": 6.8, "bond_A": 2.148, "bader_charge_e": 2.69}, "O": {"coordination": 3.5, "bond_A": 2.14, "bader_charge_e": -1.33}}}, "r²SCAN": {"a_b_c_A": [5.239, 5.031, 5.088]}, "PBEsol": {"a_b_c_A": [5.231, 5.021, 5.076]}, "LDA": {"a_b_c_A": [5.191, 4.983, 5.034]}, "gap_eV": {"r²SCAN+rVV10": 3.54, "r²SCAN": 3.49, "PBEsol": 2.81, "LDA": 2.97, "HSE06": 4.56}}, "tetragonal (P4₂/nmc)": {"search": "PET-MAD relaxed 59 starts, of which 47 kept this phase, and r²SCAN+rVV10 refined 6.", "r²SCAN+rVV10": {"a_b_c_A": [5.343, 5.079, 5.07], "volume_per_cation_site_A3": 34.4, "by_element": {"Sn": {"coordination": 5.7, "bond_A": 2.061, "bader_charge_e": 2.59}, "Zr": {"coordination": 6.1, "bond_A": 2.132, "bader_charge_e": 2.7}, "O": {"coordination": 2.9, "bond_A": 2.104, "bader_charge_e": -1.33}}, "rms_shift_from_the_pure_phase_A": 0.25, "share_of_Hf_and_Zr_with_eight_bonds_of_those_that_vacancies_allow": 0.9}, "r²SCAN": {"a_b_c_A": [5.389, 5.087, 5.082]}, "PBEsol": {"a_b_c_A": [5.324, 5.079, 5.07]}, "LDA": {"a_b_c_A": [5.233, 5.042, 5.038]}, "gap_eV": {"r²SCAN+rVV10": 3.89, "r²SCAN": 3.87, "PBEsol": 3.14, "LDA": 3.23, "HSE06": 4.94}}, "non-polar orthorhombic (Pbcn)": {"search": "PET-MAD relaxed 51 starts, of which 51 kept this phase, and r²SCAN+rVV10 refined 2.", "r²SCAN+rVV10": {"a_b_c_A": [5.674, 4.927, 5.199], "volume_per_cation_site_A3": 36.34, "by_element": {"Sn": {"coordination": 5.9, "bond_A": 2.068, "bader_charge_e": 2.61}, "Zr": {"coordination": 5.7, "bond_A": 2.093, "bader_charge_e": 2.71}, "O": {"coordination": 2.9, "bond_A": 2.083, "bader_charge_e": -1.33}}}, "r²SCAN": {"a_b_c_A": [5.719, 4.919, 5.223]}, "PBEsol": {"a_b_c_A": [5.68, 4.931, 5.197]}, "gap_eV": {"r²SCAN+rVV10": 3.92, "r²SCAN": 3.89, "PBEsol": 3.17, "HSE06": 4.99}}}, "r²SCAN+rVV10_structure_of_the_polar_start's_end": {"cell_A": [[11.347, 0.0, 0.0], [0.0, 9.854, 0.0], [0.0, 0.0, 10.398]], "fractional_positions": {"Sn": "0.0358 0.0013 0.0181; 0.0351 0.0038 0.5167; 0.9605 0.2485 0.2696; 0.2114 0.4964 0.2716; 0.4670 0.2559 0.2757; 0.5426 0.5034 0.5195; 0.4626 0.7451 0.7666; 0.7853 0.2495 0.0182; 0.7156 0.5020 0.2690; 0.7160 0.5030 0.7698; 0.7873 0.7492 0.0210; 0.7869 0.7519 0.5187", "Zr": "0.9680 0.2461 0.7668; 0.0271 0.4966 0.0206; 0.0258 0.4979 0.5213; 0.9713 0.7538 0.2706; 0.9728 0.7531 0.7701; 0.2233 0.0049 0.2684; 0.2246 0.9997 0.7680; 0.2818 0.2542 0.0222; 0.2826 0.2546 0.5247; 0.2180 0.4990 0.7697; 0.2777 0.7479 0.0196; 0.2762 0.7438 0.5129; 0.5264 0.9991 0.0216; 0.5292 0.9957 0.5216; 0.4737 0.2485 0.7709; 0.5312 0.5002 0.0199; 0.4681 0.7492 0.2680; 0.7169 0.0015 0.2678; 0.7167 0.9916 0.7759; 0.7760 0.2470 0.5235", "O": "0.1753 0.1118 0.1058; 0.0730 0.1162 0.3553; 0.1725 0.1145 0.6087; 0.0738 0.1114 0.8579; 0.0763 0.3797 0.1837; 0.1795 0.3917 0.4356; 0.0766 0.3833 0.6792; 0.1738 0.3857 0.9312; 0.1765 0.6077 0.1105; 0.0767 0.6142 0.3602; 0.1709 0.6158 0.6127; 0.0757 0.6137 0.8633; 0.0751 0.8871 0.1757; 0.1700 0.8879 0.4258; 0.0731 0.8898 0.6759; 0.1695 0.8829 0.9243; 0.4258 0.1408 0.1168; 0.3267 0.1424 0.3611; 0.4204 0.1298 0.6162; 0.3258 0.1354 0.8650; 0.3285 0.3695 0.1860; 0.4329 0.3647 0.4396; 0.3272 0.3621 0.6861; 0.4260 0.3627 0.9318; 0.4265 0.6405 0.1039; 0.3224 0.6341 0.3524; 0.4258 0.6318 0.6037; 0.3269 0.6343 0.8578; 0.3249 0.8671 0.1740; 0.4183 0.8649 0.4263; 0.3230 0.8561 0.6770; 0.4219 0.8635 0.9244; 0.6759 0.1165 0.1056; 0.5747 0.1180 0.3627; 0.6706 0.1109 0.6142; 0.5725 0.1084 0.8612; 0.5774 0.3871 0.1838; 0.6807 0.3912 0.4309; 0.5804 0.3866 0.6787; 0.6764 0.3842 0.9287; 0.6774 0.6152 0.1086; 0.5751 0.6129 0.3561; 0.6785 0.6167 0.6068; 0.5744 0.6118 0.8545; 0.5714 0.8916 0.1844; 0.6735 0.8840 0.4332; 0.5704 0.8819 0.6842; 0.6733 0.8806 0.9386; 0.9242 0.1343 0.1071; 0.8222 0.1402 0.3570; 0.9222 0.1325 0.6064; 0.8198 0.1384 0.8562; 0.8279 0.3688 0.1782; 0.9282 0.3585 0.4311; 0.8275 0.3699 0.6788; 0.9255 0.3584 0.9313; 0.9273 0.6403 0.1088; 0.8267 0.6339 0.3597; 0.9256 0.6410 0.6086; 0.8267 0.6334 0.8607; 0.8212 0.8606 0.1831; 0.9226 0.8690 0.4313; 0.8215 0.8594 0.6822; 0.9213 0.8690 0.9309"}}, "notes_on_the_results": {"doubts": ["The cell that is listed as the monoclinic phase is strongly distorted, and lies 30% of the way to another variant of itself.", "In LDA, the Pbcn phase relaxed to a structure nearer to the polar phase. It ended 0.23 Å rms from the pure polar phase, with 0 atoms over 0.7 Å from its sites, and 39% of the way to the Pbcn phase."]}, "run_times": ["one phase's search with PET-MAD, and its r²SCAN+rVV10 relaxations in our DFT code, 20 runs (96 atoms): 129 to 2,207 s each on 8 vCPUs (AMD EPYC, Intel Xeon).", "tighter r²SCAN+rVV10 relaxations of the phases in our DFT code, 12 runs (96 atoms): 47 to 283 s each on 8 vCPUs (AMD EPYC, Intel Xeon).", "r²SCAN+rVV10 single points in our DFT code, with a search for lower electronic states and Bader charges (96 atoms): 336 s on 16 vCPUs (AMD EPYC 9R45).", "the phases, bands and saddle relaxed again in r²SCAN, in our DFT code, with steps from PET-MAD (96 atoms): 345 s on 8 vCPUs (Intel Xeon).", "tighter r²SCAN relaxations of the phases in our DFT code (96 atoms): 651 s on 8 vCPUs (Intel Xeon).", "r²SCAN single points in our DFT code, with a search for lower electronic states (96 atoms): 147 s on 16 vCPUs (AMD EPYC).", "the phases, bands and saddle relaxed again in PBEsol, in our DFT code, with steps from PET-MAD (96 atoms): 279 s on 8 vCPUs (Intel Xeon).", "tighter PBEsol relaxations of the phases in our DFT code (96 atoms): 261 s on 8 vCPUs (Intel Xeon).", "PBEsol single points in our DFT code, with a search for lower electronic states (96 atoms): 91 s on 16 vCPUs (Intel Xeon).", "the phases, bands and saddle relaxed again in LDA, in our DFT code, with steps from PET-MAD (96 atoms): 523 s on 8 vCPUs (Intel Xeon).", "tighter LDA relaxations of the phases in our DFT code (96 atoms): 321 s on 8 vCPUs (Intel Xeon).", "LDA single points in our DFT code, with a search for lower electronic states (96 atoms): 25 s on 16 vCPUs (AMD EPYC).", "HSE06 single points in our DFT code, with a search for lower electronic states (96 atoms): 614 s on 16 vCPUs (AMD EPYC 9R45)."]}